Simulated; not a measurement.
{"series": "Knocking atoms off bare W(110), then modified (added F: 9 in the cell, or 10.6 per nm²), along the normal", "what_changes": "the kicked atoms", "about": "These values are gathered from the members' own records, and the series may have further members that aren't given here. A pair of members is compared in the methods that have both. The methods disagree on it if two put it in opposite orders, each by more than any stated margin, and it's otherwise too close to tell if one is within that margin. Signs are counted likewise. A percentage is null where the mean size is within the margin. Agreement between methods doesn't show that they're right.", "quantities": [{"quantity": "the least kick that takes it off, in eV", "methods_and_checks": ["Molecular dynamics in r²SCAN in VASP, on few k-points, with each threshold found to within 3%. Where surfaces are compared, each has one site, chosen for its few bonds to the host, and beside a foreign atom if any is. It needn't be the easiest site. A group's atoms all get the same velocity, and the threshold for a recoil of just one of them could be quite different. A sample was searched again in other functionals. Three thresholds in r²SCAN were checked against electron-beam damage. A threshold's largest part is the energy to free an atom, which was checked by 24 elements' cohesive energies, without zero-point or spin–orbit terms. In r²SCAN those are a mean of 0.36 eV (6%) off, and the differences between elements 0.51 eV (25%), of which 94% have the right sign. The three thresholds meet the marks that were set beforehand, but those differences miss theirs, of 20%, so a comparison between elemental solids is rough."], "members": [{"member": "F from atom 60, with 2 bonds to W", "r²SCAN": 5.36}, {"member": "WF from atom 50, with 11 bonds to W", "r²SCAN": 10.4}]}, {"quantity": "the frozen removal energy, in eV", "methods_and_checks": ["In VASP, on few k-points. The energy to take the kicked atoms far away with every atom frozen, theirs and the slab's, as single points on the r²SCAN structure. The slab and the free atoms are each neutral, and each the lowest that a few starting spins led to. The other methods start from r²SCAN's electronic states, and only rVV10 has long-range dispersion. Nothing relaxes, so it's more than a desorption energy. It can't be measured."], "members": [{"member": "F from atom 60, with 2 bonds to W", "r²SCAN": 5.3, "r²SCAN+rVV10": 5.4, "PBEsol": 5.58, "RPBE": 4.79}, {"member": "WF from atom 50, with 11 bonds to W", "r²SCAN": 9.82, "r²SCAN+rVV10": 10.33, "PBEsol": 10.98, "RPBE": 8.58}], "agreement": {"margin": 0.1, "all methods": {"on_each_member's_sign": {"agree": 2, "disagree": 0}, "on_each_pair's_order": {"agree": 1, "disagree": 0}}, "r²SCAN+rVV10 against r²SCAN": {"on_each_member's_sign": {"agree": 2, "disagree": 0}, "on_each_pair's_order": {"agree": 1, "disagree": 0}, "mean_difference": 0.305, "mean_absolute_difference_as_percent_of_the_mean_size": 4.0, "mean_absolute_difference_in_changes_between_members_as_percent_of_their_mean_size": 9.1}, "PBEsol against r²SCAN": {"on_each_member's_sign": {"agree": 2, "disagree": 0}, "on_each_pair's_order": {"agree": 1, "disagree": 0}, "mean_difference": 0.72, "mean_absolute_difference_as_percent_of_the_mean_size": 9.5, "mean_absolute_difference_in_changes_between_members_as_percent_of_their_mean_size": 19.5}, "RPBE against r²SCAN": {"on_each_member's_sign": {"agree": 2, "disagree": 0}, "on_each_pair's_order": {"agree": 1, "disagree": 0}, "mean_difference": -0.875, "mean_absolute_difference_as_percent_of_the_mean_size": 11.6, "mean_absolute_difference_in_changes_between_members_as_percent_of_their_mean_size": 16.2}}}]}